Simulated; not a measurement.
{"formula": "EuLu2O4", "space_group": "Pnma", "property": "effective masses", "method": {"name": "r²SCAN without spin–orbit coupling or phonons, as the bare bands' conductivity masses, averaged over each edge's carriers at 300 K", "program": "The DFT code and BoltzTraP2 26.3.1", "known_error": "We have no test on magnets or on bands as narrow as its holes', whose masses depend strongly on the functional, and whose real carriers often hop as small polarons."}, "notes": ["A carrier's mass is the harmonic mean over directions.", "The distance to the next band is the least at one k-point, among the states within 0.1 eV of the edge.", "Spin–orbit coupling on its heavy atoms can change the masses markedly.", "r²SCAN puts lutetium's filled 4f level too high, so it may form the valence top here or mix into it, where a real crystal's doesn't.", "The moments are held in their order, which a real crystal may have lost at 300 K. Another order, even of nearly the same energy, can halve or double a heavy mass.", "Values are capped at 50 mₑ. A heavier mass is only rough, and the interpolation's noise can make it far too light.", "r²SCAN puts europium's filled 4f states too high, so the holes here may be theirs where a real crystal's aren't.", "The remaining notes are on the crystal's structure and ground state.", "r²SCAN can make the volume of a compound of divalent Eu 5% too small.", "r²SCAN puts europium's filled 4f states too high, so the real gap may be much wider than r²SCAN's.", "r²SCAN can choose the wrong magnetic order, or give one to a crystal that really has none."], "caution": "Some of these results are doubtful; see the notes after them.", "values": {"electron_mass_mₑ": 0.75, "electron_masses_by_direction_mₑ": {"along b": 0.42, "along c": 0.86, "along a": 2.3}, "electron_density_of_states_mass_mₑ": 0.89, "effective_density_of_conduction_states_at_300_K_per_cm3": 2.1e+19, "conduction_bottom_at": "Γ", "distance_to_the_next_conduction_band_of_its_spin_eV": 0.46, "hole_mass_mₑ": 22, "hole_masses_by_direction_mₑ": {"along b": 7.3, "along c": "over 50", "along a": "over 50"}, "hole_density_of_states_mass_mₑ": 20, "effective_density_of_valence_states_at_300_K_per_cm3": 2.2e+21, "valence_top_at": "Γ", "distance_to_the_next_valence_band_of_its_spin_eV": 0.0}, "structure": {"cell": {"a": 9.891, "b": 3.322, "c": 11.713}, "sites": [["Eu", "4c", 0.2468, 0.25, 0.151], ["Lu", "4c", 0.0749, 0.25, 0.3882], ["Lu", "4c", 0.0784, 0.25, 0.8908], ["O", "4c", 0.077, 0.25, 0.5768], ["O", "4c", 0.2899, 0.25, 0.8285], ["O", "4c", 0.3756, 0.25, 0.5209], ["O", "4c", 0.4824, 0.25, 0.2832]], "relaxed_in": "r²SCAN", "starting_structure": "a calculated one from the Materials Project"}, "ground_state": {"method": "r²SCAN", "program": "dft", "energy_above_hull_meV_per_atom": 0, "magnetic_order": "antiferromagnetic", "kind_of_order_is_decided_in_this_method": false}, "notes_on_the_results": {"notes": ["Holes, whose edge lies at Γ: 7.31 mₑ along b, 2500 along c and 7900 along a, with a harmonic mean of 21.8. Their density-of-states mass, with all bands and valleys, is 19.9 mₑ. Two bands of one spin meet at the edge, to within 5 meV.", "The gap of these bands, 0.33 eV, is well under HSE06's, 2.06, so their edges may be other states than the real ones, or have other shapes.", "The remaining notes are on the crystal's structure and ground state.", "The magnetic order is undecided, since the lowest states are too close to rank with confidence.", "The gap depends on the order: in r²SCAN and on the same k-points, another state, with a net moment of 7.0 μB per formula unit, has a gap that is 0.11 eV narrower."]}, "run_times": {"this_property": ["r²SCAN single point with band energies, 7 runs (28 atoms, 108 k-points, spin-polarised): from 50 s (bands at 1 k-point) to 7.0 min (bands at 320 k-points) on 16 vCPUs (AMD EPYC), summing to 21 min.", "BoltzTraP2, band interpolation and Boltzmann transport (28 atoms, 32 bands, 389 irreducible k-points): 31 s on 4 vCPUs (AMD EPYC).", "Together these used 5.7 vCPU-hours."]}}